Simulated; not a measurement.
{"series": "Loss of Me from BMeₙ as a radical, in the gas", "what_changes": "the number of ligands, n", "about": "These values are gathered from the members' own records, and the series may have further members that aren't given here. A pair of members is compared in the methods that have both. The methods disagree on it if two put it in opposite orders, each by more than any stated margin, and it's otherwise too close to tell if one is within that margin. Signs are counted likewise. A percentage is null where the mean size is within the margin. Agreement between methods doesn't show that they're right.", "quantities": [{"quantity": "the reaction's enthalpy at 298 K, in kJ/mol", "methods_and_checks": ["Single points, in Gaussian bases, on PBE0-D3(BJ) structures, with shared vibrational and spin–orbit terms. CCSD(T) is in a triple-zeta basis, with MP2's correction to quadruple zeta. A member may never have been made. The check that follows covers only the members that are marked as within it. On 36 measured main-group bond enthalpies (nearly all to H, halogens or alkyls, and none of them to Ga or In), ωB97M-V is off by a mean of 10 kJ/mol (3.1%), and passes the marks that were set beforehand."], "members": [{"member": "BMe3", "ωB97M-V": 439.2, "PBE0-D3(BJ)": 420.7, "r²SCAN-D4": 399.6, "ωB97M(2)": 437.4, "CCSD(T)": 428.7}, {"member": "BMe2", "ωB97M-V": 307.4, "PBE0-D3(BJ)": 339.7, "r²SCAN-D4": 336.4, "ωB97M(2)": 316.4, "CCSD(T)": 298.0}, {"member": "BMe", "ωB97M-V": 398.4, "PBE0-D3(BJ)": 385.6, "r²SCAN-D4": 368.3, "ωB97M(2)": 391.9, "CCSD(T)": 376.1}], "agreement": {"margin": 4.0, "all methods": {"on_each_member's_sign": {"agree": 3, "disagree": 0}, "on_each_pair's_order": {"agree": 3, "disagree": 0}}, "PBE0-D3(BJ) against ωB97M-V": {"on_each_member's_sign": {"agree": 3, "disagree": 0}, "on_each_pair's_order": {"agree": 3, "disagree": 0}, "mean_difference": 0.333, "mean_absolute_difference_as_percent_of_the_mean_size": 5.6, "mean_absolute_difference_in_changes_between_members_as_percent_of_their_mean_size": 38.5}, "r²SCAN-D4 against ωB97M-V": {"on_each_member's_sign": {"agree": 3, "disagree": 0}, "on_each_pair's_order": {"agree": 3, "disagree": 0}, "mean_difference": -13.6, "mean_absolute_difference_as_percent_of_the_mean_size": 8.6, "mean_absolute_difference_in_changes_between_members_as_percent_of_their_mean_size": 52.0}, "ωB97M(2) against ωB97M-V": {"on_each_member's_sign": {"agree": 3, "disagree": 0}, "on_each_pair's_order": {"agree": 3, "disagree": 0}, "mean_difference": 0.233, "mean_absolute_difference_as_percent_of_the_mean_size": 1.5, "mean_absolute_difference_in_changes_between_members_as_percent_of_their_mean_size": 11.8}, "CCSD(T) against ωB97M-V": {"on_each_member's_sign": {"agree": 3, "disagree": 0}, "on_each_pair's_order": {"agree": 3, "disagree": 0}, "mean_difference": -14.1, "mean_absolute_difference_as_percent_of_the_mean_size": 3.7, "mean_absolute_difference_in_changes_between_members_as_percent_of_their_mean_size": 9.8}}}, {"quantity": "the length of the bond that breaks, in Å", "methods_and_checks": ["Relaxed in PBE0-D3(BJ), in the DFT code. On 33 measured gas-phase bond lengths, PBE0-D3(BJ) is off by a mean of 0.009 Å (0.5%), and passes the marks that were set beforehand."], "members": [{"member": "BMe3", "PBE0-D3(BJ)": 1.568}, {"member": "BMe2", "PBE0-D3(BJ)": 1.544}, {"member": "BMe", "PBE0-D3(BJ)": 1.53}]}]}